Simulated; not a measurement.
{"formula": "CoB", "space_group": "Pnma", "property": "relaxed structure and ground state", "method": {"name": "RPBE", "program": "dft", "in_general": "The crystal is relaxed with density functional theory in a plane-wave PAW code, using RPBE, a GGA functional, with spin. DFT starts from a learned potential's guess (PET-MAD or PET-OMat) where that lies near the starting structure, and from the starting structure too where the guess goes far. A few collinear magnetic orders are tried wherever a moment survives, and the relaxation keeps the starting symmetry unless such an order lowers it. All this is at 0 K, for perfectly ordered crystals, without zero-point energy, spin–orbit coupling, a Hubbard U or long-range dispersion forces."}, "values": {"volume_Å3_per_atom": 7.89, "density_g_per_cm3": 7.34, "formation_energy_eV_per_atom": -0.363, "band_gap_eV": 0.0, "magnetic_order": "none"}, "structure": {"cell": {"a": 5.204, "b": 3.078, "c": 3.94}, "sites": [["Co", "4c", 0.177, 0.25, 0.1271], ["B", "4c", 0.0318, 0.25, 0.6234]], "relaxed_in": "RPBE", "starting_structure": "a measured one from the Crystallography Open Database", "before_relaxation": {"space_group": "Pnma", "cell": {"a": 5.243, "b": 3.037, "c": 3.948}, "sites": [["Co", "4c", 0.18, 0.25, 0.125], ["B", "4c", 0.037, 0.25, 0.64]]}}, "measured": ["Measured at an unlisted temperature: a = 5.243 Å, b = 3.037 Å and c = 3.948 Å (Wyckoff, Crystal Structures, volume 1, 1963; COD 9008945). The relaxed volume is 0.4% larger. In the measured cell, the relaxed fractional coordinates put every atom within 0.08 Å of its measured place. One B atom's 2 nearest B in the measured crystal lie at a mean of 1.92 Å, and in the relaxed one the same atoms lie at a mean of 1.85 Å. Either the calculation or the measurement may be at fault, since published coordinates are often much less sure than the cell."], "notes_on_the_results": {"notes": ["Relaxed CoB: space group Pnma, 8 atoms in the primitive cell, 7.89 Å³ per atom, 7.34 g/cm³", "Neighbours: Co has 7 B at 2.09 to 2.16 Å and 8 Co (2 at 2.60, 4 at 2.61 and 2 at 2.78 Å). B has 2 B at 1.85 Å (113° apart) and 7 Co at 2.09 to 2.16 Å.", "Formation energy: −0.363 eV per atom, from ferromagnetic hcp Co (space group P6_3/mmc) and α-rhombohedral B (space group R-3m).", "Magnetism: no moments. No lower state came from starting with parallel or opposed spins.", "Band gap (RPBE): none, as the valence and conduction bands overlap, by at least 0.13 eV. The density of states at the Fermi level, averaged over about 0.1 eV, is 0.15 per eV per atom."]}, "run_times": {"this_calculation": ["RPBE single point, 10 runs: from 5 s (8 atoms, 160 k-points, spin-polarised) to 15 s (16 atoms, 240 k-points, spin-polarised, light settings) on 4 vCPUs (AMD EPYC), summing to 1.7 min.", "RPBE relaxation (8 atoms, 600 k-points, 7 steps): 14 s on 4 vCPUs (AMD EPYC).", "RPBE single point with band energies, 3 runs (8 atoms, 720 k-points): from 5 s (bands at 6 k-points) to 11 s (bands at 550 k-points) on 4 vCPUs (AMD EPYC), summing to 22 s.", "RPBE single point with band energies (8 atoms, 720 k-points, bands at 1,737 k-points): 11 s on 16 vCPUs (Intel Xeon).", "Together these used 12 vCPU-minutes."]}}